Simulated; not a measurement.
{"formula": "BaBi2Ta2O9", "space_group": "I4/mmm", "property": "Seebeck coefficient against doping and temperature", "of": {"carriers": "holes"}, "method": {"name": "Boltzmann equation at a constant relaxation time, on HSE06's bands with spin–orbit coupling, as our own script fitted them to its levels and r²SCAN's", "program": "The DFT code and BoltzTraP2 26.3.1", "known_error": "In our only tests with gaps over 1 eV in r²SCAN, on three oxides and TiCoSb, whose gaps reach 2.2 eV, it fell short of all 14 measured coefficients, typically by a third. Our checks add no k-points between the lines that a note describes, so a value can occasionally be off by several times what they show, above all where many bands cross near an edge, as in a supercell."}, "notes": ["Each mass is that of one parabolic band with as many holes and the same conductivity or Seebeck coefficient.", "While one sign of carrier conducts, the coefficient depends on how the relaxation time changes with energy, and not on its length. The second set of values has scattering in proportion to the density of states, which in doped crystals missed measurements by more, nearly always falling short, and sometimes had the wrong sign.", "Doping only moves the Fermi level in the static crystal's bands, which is crude at 10²¹ per cm³. Phonon drag and polarons are left out, and whether the crystal can be so doped or so heated isn't calculated.", "The remaining notes are on the crystal's structure and ground state.", "A real form can lie above another if it is made at high pressure or temperature. DFT can also misrank two forms, as r²SCAN puts rutile above anatase, and hcp Co above bcc.", "With spin–orbit coupling a gap in r²SCAN is usually too narrow, so it needn't be nearer the real one than the gap without."], "caution": "Some of these results are doubtful; see the notes after them.", "values": {"net_doping_per_cm3": [1e+18, 1e+19, 1e+20, 1e+21], "seebeck_coefficient_microvolt_per_K": {"300 K": [630, 432, 245, 95], "600 K": [738, 540, 344, 165], "900 K": [795, 596, 399, 210]}, "seebeck_coefficient_with_scattering_by_density_of_states_microvolt_per_K": {"300 K": [567, 370, 183, 55], "600 K": [677, 479, 285, 118], "900 K": [740, 542, 346, 165]}, "seebeck_coefficient_by_axis_microvolt_per_K": {"a": {"300 K": [630, 433, 245, 95], "600 K": [738, 540, 344, 164], "900 K": [792, 594, 397, 207]}, "c": {"300 K": [594, 396, 202, null], "600 K": [770, 572, 381, 236], "900 K": [897, 699, 503, 323]}}, "conductivity_over_relaxation_time_1e18_per_ohm_m_s": {"300 K": [0.01, 0.1, 0.96, 8.2], "600 K": [0.0082, 0.082, 0.81, 7.4], "900 K": [0.0073, 0.073, 0.72, 6.8]}, "conductivity_over_relaxation_time_by_axis_1e18_per_ohm_m_s": {"a": {"300 K": [0.015, 0.15, 1.4, 12], "600 K": [0.012, 0.12, 1.2, 11], "900 K": [0.011, 0.11, 1.1, 10]}, "c": {"300 K": [0.0005, 0.0049, 0.044, null], "600 K": [0.00036, 0.0036, 0.036, 0.35], "900 K": [0.00044, 0.0044, 0.044, 0.47]}}, "fermi_level_below_the_valence_band_top_eV": {"300 K": [-0.13, -0.07, 0.0, 0.1], "600 K": [-0.32, -0.2, -0.08, 0.07], "900 K": [-0.53, -0.35, -0.17, 0.03]}, "conductivity_mass_in_electron_masses": {"300 K": [2.8, 2.8, 2.9, 3.4], "600 K": [3.4, 3.4, 3.5, 3.8], "900 K": [3.9, 3.9, 3.9, 4.1]}, "seebeck_mass_in_electron_masses": {"300 K": [2.9, 2.9, 3.0, 3.4], "600 K": [3.3, 3.3, 3.4, 3.5], "900 K": [3.4, 3.4, 3.4, 3.5]}, "highest_power_factor_over_relaxation_time_1e10_W_per_m_K2_s": {"300 K": 8.0, "600 K": 20, "900 K": 30}, "doping_at_that_power_factor_per_cm3": {"300 K": 5e+20, "600 K": 1e+21, "900 K": 1e+21}, "seebeck_coefficient_at_that_power_factor_microvolt_per_K": {"300 K": 130, "600 K": 165, "900 K": 210}, "gap_of_these_bands_eV": 3.06}, "structure": {"cell": {"a": 3.936, "c": 24.772}, "sites": [["Ba", "2a", 0, 0, 0], ["Bi", "4e", 0, 0, 0.2013], ["Ta", "4e", 0, 0, 0.411], ["O", "2b", 0, 0, 0.5], ["O", "4d", 0, 0.5, 0.25], ["O", "4e", 0, 0, 0.3357], ["O", "8g", 0, 0.5, 0.0816]], "relaxed_in": "r²SCAN", "starting_structure": "a calculated one from the Materials Project"}, "ground_state": {"method": "r²SCAN", "program": "dft", "energy_above_hull_meV_per_atom": 17, "magnetic_order": "none"}, "notes_on_the_results": {"notes": ["The bands are r²SCAN's, corrected by a fit to HSE06's own levels at 36 k-points. Near the edges the fit misses a point that is left out of it by about 4 meV, on average.", "The bands have a gap of 3.06 eV, against a gap of 2.16 eV in r²SCAN with spin–orbit coupling.", "The sums count the calculated bands' states within 1.2 eV of the band edges, with BoltzTraP2's limit on the Fermi function's argument (fd._FD_XMAX) set to 60. For the second set, our script finds the mean squared velocity at each energy in bins of 0.005 meV, on up to eight randomly shifted k-meshes.", "BoltzTraP2 interpolated the bands from 338 k-points that symmetry leaves distinct, and misses further points near the edges by about 1 meV. The crystal's lattice planes lie up to 12.4 Å apart, so each k-point near a band edge was put on a line of 16 across the zone, at right angles to those planes. As a check, the sums were repeated with lines of half as many, and with a Fourier series that is smoother from one line to the next, each time with other random shifts. That changes the given tables of Seebeck coefficients and conductivities by 5% or less, with a coefficient's size taken as at least 86 μV/K and at most 500. The values along an axis are null wherever it conducts under 2% as well as the best, since the fit's errors of a few meV can exceed the bands' own dispersion along it.", "The values without an axis are for grains of all orientations side by side. It can conduct under 5% as well along c as it does at best, so the coefficient there is of little use.", "The highest power factor is sought among the dopings of 10¹⁷ to 10²¹ per cm³ that give the coefficient the carriers' own sign, and leave the Fermi level within 0.5 eV of the gap. At 600 and 900 K it is still rising at one of those limits.", "The remaining notes are on the crystal's structure and ground state.", "The crystal lies 17 meV per atom above another structure of this formula, one built by analogy with a form of BaBi₂Nb₂O₉, in space group Cmc2_1.", "Without spin–orbit coupling, a wide gap in r²SCAN of an oxide of Bi is typically within about 10% of the measured edge of absorption."]}, "run_times": {"this_property": ["r²SCAN+SOC single point with band energies, 7 runs (14 atoms, 49 k-points): from 11 s (bands at 13 k-points) to 47 s (bands at 86 k-points) on 16 vCPUs, summing to 2.8 min.", "r²SCAN+SOC single point with band energies, 2 runs (14 atoms, 49 k-points): 16 s (bands at 2 k-points) and 18 s (bands at 5 k-points) on 4 vCPUs (AMD EPYC).", "Gaussian-process model of a hybrid's correction to the bands, 3 runs: 1 to 2 s each on 4 vCPUs, summing to 5 s.", "HSE06+SOC single point with band energies, 2 runs (14 atoms, 25 k-points, light settings): 1.7 min (bands at 12 k-points) and 2.0 min (bands at 18 k-points) on 16 vCPUs (AMD EPYC).", "BoltzTraP2, band interpolation and Boltzmann transport, 3 runs (14 atoms, 12 bands): from 28 s (188 irreducible k-points) to 49 s (338 irreducible k-points) on 4 vCPUs (Intel Xeon), summing to 1.8 min.", "Together these used 1.9 vCPU-hours."]}}